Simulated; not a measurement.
{"formula": "Au2SnSb", "space_group": "Pmmm", "property": "Mössbauer parameters", "of": {"nucleus": "197Au"}, "method": {"name": "r²SCAN", "program": "dft", "known_error": "Those of linear gold(I) were 11 to 38% too small, and those of square-planar gold(III) up to 1.9 mm/s off, most of all where the measured one is near zero."}, "notes": ["Spin–orbit coupling is left out, which can move the gradients at and beside Au, Sn and Sb. In our tests it moved some heavy elements' by next to nothing, and Bi's in Bi₂Se₃ by over half.", "The line was fitted to shifts from −1.47 to +2.45 mm/s, so one outside that range may be further off."], "structure": {"cell": {"a": 3.989, "b": 4.057, "c": 5.712}, "sites": [["Au", "1a", 0, 0, 0], ["Au", "1h", 0.5, 0.5, 0.5], ["Sn", "1c", 0, 0, 0.5], ["Sb", "1f", 0.5, 0.5, 0]], "relaxed_in": "r²SCAN", "starting_structure": "a calculated one from the Alexandria database"}, "values": {"sites": {"Au1": {"isomer_shift_mm_per_s": null, "quadrupole_splitting_mm_per_s": 0.88, "Vzz_1e21_V_per_m2": 8.2, "asymmetry": 0.23, "Vzz_axis": "along c (towards a neighbouring Sn)"}, "Au2": {"isomer_shift_mm_per_s": null, "quadrupole_splitting_mm_per_s": -0.51, "Vzz_1e21_V_per_m2": -4.79, "asymmetry": 0.24, "Vzz_axis": "along c (towards a neighbouring Sb)"}}}, "ground_state": {"method": "r²SCAN", "program": "dft", "energy_above_hull_meV_per_atom": 30, "magnetic_order": "none"}, "notes_on_the_results": {"notes": ["The parameters are for atoms at rest. Velocities are for the γ ray of 77.3 keV. The splitting has the sign of eQVzz, for the ground level's tabulated quadrupole moment Q of +547 mb (Stone, IAEA, INDC(NDS)-0833, 2021). A site's number counts its element's sites in the structure's order.", "At Au1 the isomer shift comes out as +4.25 mm/s.", "At Au2 the isomer shift comes out as +4.69 mm/s.", "By Löwdin's projections in the DFT code, Au1's d orbitals hold 9.61 electrons, and dxy + dx²−y² − (dxz + dyz)/2 − dz² is −0.01, with z along the axis of Vzz; Au2's d orbitals hold 9.62 electrons, and dxy + dx²−y² − (dxz + dyz)/2 − dz² is 0.00, with z along the axis of Vzz. These counts move charge from anions to cations, so they compare only between sites with like neighbours, and to about 0.03 electron. A positive imbalance makes Vzz more positive, but uneven p orbitals, which aren't counted, often outweigh it.", "The isomer shift is against a source in Pt, from the density at the nucleus by a straight line that is fitted to the measured shifts of 12 sites. It misses those by nearly a fifth of their range, so the shift isn't given as a value.", "The remaining notes are on the crystal's structure and ground state.", "The crystal's structure is within 0.1 Å of space group P4/mmm.", "The crystal's relaxation began in space group Pm with 4 atoms in the primitive cell, and ended within 0.03 Å of the higher symmetry of space group Pmmm."]}, "run_times": {"this_property": ["r²SCAN single point with electric field gradients (4 atoms, 10,640 k-points): 89 s on 16 vCPUs (Intel Xeon).", "r²SCAN single point with electric field gradients on a coarser k-mesh as a check (4 atoms, 4,160 k-points): 5.2 min on 4 vCPUs (Intel Xeon).", "r²SCAN single point (4 atoms, 2,340 k-points): 36 s on 16 vCPUs (Intel Xeon).", "Together these used 54 vCPU-minutes."]}}